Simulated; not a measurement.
{"formula": "MgZr3NiIr2Al2", "space_group": "Amm2", "property": "plasma frequency and Fermi velocity", "method": {"name": "r²SCAN", "program": "The DFT code and BoltzTraP2 26.3.1", "known_error": "In our tests on 28 metals, its plasma frequencies missed the measured ones by 13% in the median and were mostly too high, most of all in the magnets Fe and FeSn, at 1.7 and 2.6 times the measured."}, "notes": ["BoltzTraP2 interpolated the bands from 228 irreducible k-points. The sums over the Fermi surface are at 300 K, without spin–orbit coupling. The plasma frequency is Drude's, unscreened. All electrons are taken to have one mean free path λ, which isn't calculated. Correlations that make electrons heavier are left out."], "values": {"plasma_frequency_eV": 3.44, "rms_fermi_velocity_1e5_m_per_s": 3.65, "resistivity_times_mean_free_path_1e-16_ohm_m2": 17.2, "lowest_plasma_frequency_eV": 2.1, "highest_plasma_frequency_eV": 5.02, "resistivity_times_mean_free_path_along_best_axis_1e-16_ohm_m2": 8.8, "resistivity_times_mean_free_path_along_worst_axis_1e-16_ohm_m2": 37.5}, "structure": {"cell": {"a": 3.482, "b": 12.393, "c": 7.194}, "sites": [["Mg", "2a", 0, 0, 0], ["Zr", "2b", 0.5, 0, 0.3545], ["Zr", "4e", 0.5, 0.2078, 0.9615], ["Ni", "2b", 0.5, 0, 0.7378], ["Ir", "4d", 0, 0.1694, 0.2604], ["Al", "4d", 0, 0.1229, 0.6343]], "relaxed_in": "r²SCAN", "starting_structure": "a calculated one from the Open Quantum Materials Database"}, "ground_state": {"method": "r²SCAN", "program": "dft", "energy_above_hull_meV_per_atom": 28, "magnetic_order": "none"}, "notes_on_the_results": {"notes": ["The plasma frequency is 5.02 eV along a, 2.44 along c and 2.10 along b, with a root mean square of 3.44. On their own k-mesh, these sums have 0.59 states per eV and atom at the Fermi level.", "The resistivity times λ is 8.80 × 10⁻¹⁶ Ω m² along a, 29.1 along c and 37.5 along b, with a harmonic mean of 17.2."]}, "run_times": {"this_property": ["r²SCAN single point with band energies (9 atoms, 324 k-points, bands at 92 k-points): 30 s on 4 vCPUs (AMD EPYC).", "r²SCAN single point with band energies, 2 runs (9 atoms, 324 k-points): 15 s (bands at 228 k-points) and 21 s (bands at 320 k-points) on 16 vCPUs (AMD EPYC).", "BoltzTraP2, band interpolation and Boltzmann transport, 2 runs (9 atoms, 6 bands): 5 s (92 irreducible k-points) and 5 s (228 irreducible k-points) on 4 vCPUs (Intel Xeon).", "Together these used 12 vCPU-minutes."]}}